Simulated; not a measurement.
{"formula": "CoSbS3", "space_group": "Pnma", "property": "point defect", "of": {"defect": "interstitial S"}, "method": {"name": "HSE06 supercell at one k-point, with the atoms held where r²SCAN left them after a search in PBEsol, and corrected for its size", "program": "VASP 6.6.1, with our DFT code for the band gap and the permittivities, and pydefect 0.10.1 for the correction"}, "notes": ["Charges from 0 to −2 were calculated, in a supercell of 80 atoms whose images lie 11.1 Å apart. There, at one mean-value k-point, away from Γ, VASP relaxed ten defect structures with PBEsol, and then, with r²SCAN, the best at each charge that the defect held. A relaxation stops, often at its first step in the second functional, once it is predicted to gain under 4 meV more in the first or 8 meV in the second, and that gain is counted. One that runs out of steps may have up to 50 meV left. The size correction (after Kumagai and Oba) uses a static permittivity of 19 to 62 by axis.", "VASP then ran HSE06 on one of the defect's structures and on the perfect cell, with the atoms held. Those are the states that were stable in r²SCAN or might become so, and the hybrid hasn't tested any other charge. The valence-band top is the perfect cell's highest level, moved by r²SCAN's step from its k-point to the true top, and the gap of 1.1 eV is HSE06's by our DFT code. These values leave out spin–orbit coupling, which hardly changes the ground state's gap.", "Only its likeliest places were calculated, so a lower one may have been missed. Only the nearest neighbours are listed, so longer bonds may be left out.", "HSE06 may make the gap of a non-magnetic compound of Co far too wide, as it does pyrite's by over 1 eV, so levels may lie nearer one edge or both than is given."], "caution": "The crystal's structure or ground state is in some doubt; see the notes after the results.", "structure": {"cell": {"a": 8.502, "b": 3.537, "c": 12.551}, "sites": [["Co", "4c", 0.1565, 0.25, 0.0463], ["Sb", "4c", 0.0191, 0.25, 0.6653], ["S", "4c", 0.1831, 0.25, 0.4925], ["S", "4c", 0.2813, 0.25, 0.2067], ["S", "4c", 0.4991, 0.25, 0.5969]], "relaxed_in": "r²SCAN", "starting_structure": "a calculated one from the Alexandria database"}, "values": {"host_band_gap_eV": 1.05, "stable_charges": [0], "further_charges_may_be_stable": true, "transition_levels": []}, "ground_state": {"method": "r²SCAN", "program": "our DFT code", "energy_above_hull_meV_per_atom": 36, "magnetic_order": "none"}, "notes_on_the_results": {"notes": ["The defect is neutral at every Fermi level, with no level found in the gap. No positive state was found to be stable in the gap. No negative state was found to be stable in the gap.", "Counting from the valence-band top, the study from r²SCAN's energies, in the same gap, has no level in the gap.", "At a charge of 0, it has 1 S at 2.01 Å.", "No run was made at a positive charge, since the search stops where PBEsol shows no level of the defect's own for more holes, so such a state isn't ruled out.", "The remaining notes are on the crystal's structure and ground state.", "In r²SCAN, a gap as narrow as this crystal's is often half the real one, or less."], "on_the_method": {"known_error": "This sort of defect wasn't checked systematically, but donors' levels deeper than 0.1 eV were 0.3 eV from measured ones on average, and anion vacancies' 0.5 eV."}}, "run_times": {"this_property": ["Our DFT code, r²SCAN single point (20 atoms, 32 k-points): 16 s on 4 vCPUs (Intel Xeon).", "Our DFT code, r²SCAN single point (20 atoms, 165 k-points): 17 s on 16 vCPUs (Intel Xeon).", "Our DFT code, HSE06 single point with band energies (20 atoms, 48 k-points, bands at 5 k-points): 94 s on 32 vCPUs (AMD EPYC).", "Our DFT code, r²SCAN single point with band energies (20 atoms, 64 k-points, bands at 4 k-points): 33 s on 4 vCPUs (Intel Xeon).", "Our DFT code, r²SCAN DFPT Γ-point phonons, permittivity and Born charges with their ground state (20 atoms, 60 k-points, further k-points of its own for the field's response): 5.7 min on 16 vCPUs (Intel Xeon).", "Our DFT code, r²SCAN DFPT Γ-point phonons with their ground state (20 atoms, 240 k-points): 4.7 min on 16 vCPUs (Intel Xeon).", "pydefect, finite-size charge corrections, 6 runs: 2 to 4 s each on 4 vCPUs (Intel Xeon), summing to 14 s.", "Its runs, timed or not, include those on the perfect crystal, and the semilocal search for the defect's structures."]}}